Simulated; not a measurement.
{"step": "Mo(CO)6* → Mo(CO)5* + CO*", "covered_by": "CO*, 16 in the cell, or 9.1 a nm²", "face": "Mo(110)", "about": "Part of a network of reactions for the thermal atomic layer deposition of Mo on itself. The slab was cut from the crystal at rev-vdW-DF2's lattice (a = 3.149 Å), and is 6.7 Å thick, with its lowest 50% of atoms held. In rev-vdW-DF2's tests of this slab with Cl, CO and an adatom, a finer k-mesh than the energies' moved an energy of adsorption by up to 0.03 eV (1.5%), a wider cell (where the site was the same) by 0.02 eV (0.8%), and more held layers by 0.02 eV (0.9%), where the percentages are of those energies' mean size. ", "method": "Plane-wave PAW DFT in our DFT code. rev-vdW-DF2 made the structures and vibrations, from starts that learned potentials proposed, and r²SCAN+rVV10, optB88-vdW and RPBE are single points on those structures. optB88-vdW is close kin to rev-vdW-DF2, so their agreement shows little. RPBE has no dispersion, so it binds large fragments too weakly, to the slab and to each other. A star marks what is adsorbed. Energies are electronic, with no zero-point energy unless they say so. PET-MAD ran with D3 dispersion. The slab is Mo100, with its lowest 50 atoms held, in a cell of 1.75 nm² by 25 Å, with a dipole correction. Its k-mesh is 2×2 shifted for structures and 3×3 for energies, which are extrapolated from a Gaussian smearing of 0.2 eV. Each energy had a search for lower electronic states. rev-vdW-DF2's also tested for a magnet, and the other methods have spin only where it found one. In a bond or a structure the slab's atoms are marked (s) and the layer's (l), and z is from the slab's highest atom under the layer alone. Atoms count as bonded within 1.22 times the sum of their covalent radii plus 0.1 Å, and hollows of different stacking aren't told apart. Wavenumbers are with the slab held still, so by the reduced mass the stretch of a bond to one of its atoms is too low, by up to about half where that atom is much the lighter. The layer is held still too, so the stretch of a heavy atom's bond to one of its light atoms can be several times too low. The layer's copies are spectators, and whatever the equation names is added to them. Every structure has that same count, which stay whole on the slab but are arranged anew, and its energy is taken against the layer alone, as its own search arranged it, which needn't be the lowest way. What is added can squeeze the spectators into the rest of a small cell, which can cost more than on a wide face at this coverage. Only a metal atom that is added, bare or in a complex, may bond to spectators, and not if one of its ligands is their like. Any other bond to one counts as another species, and so as another step. Whether such a layer would form, or last at a process's temperature, isn't tested here. Each reactant and product is at its lowest found, in a cell of its own with the whole layer. But Mo(CO)6* was sought by landing the free molecule, so a lower form may lie behind a barrier. A path may pass through such a form, and the values still count from the given one.", "the_layer_alone_in_rev-vdW-DF2": {"copies_by_their_bonds": {"C to 1 Mo": 5, "C to 3 Mo": 4, "C to 2 Mo": 3, "C to 2 Mo; O to 1 Mo": 2, "C to 3 Mo; O to 1 Mo": 1, "C to 4 Mo; O to 2 Mo": 1}}, "search": "The learned potential PET-MAD began 18 scans and 40 guesses with the bonds half made, tried tops in 80 further arrangements of the spectators, and refined the lowest. DFT tried 3 of its lowest paths, and a lower one may exist. Moves between sites, of the spectators too, are taken to be faster than the step.", "known_errors": ["Against 15 barriers of small molecules on Ru, Rh, Ir and NiAl, derived from measurements (three are those of functionals that match molecular beams, one of them RPBE), the mean absolute error was 0.41 eV (46% of the mean size) in rev-vdW-DF2, 0.50 (55%) in r²SCAN+rVV10, 0.35 (39%) in optB88-vdW and 0.16 (18%) in RPBE. On average rev-vdW-DF2 put the 7 from the gas 0.56 eV (77%) too low, the 5 splittings on the surface 0.29 eV (31%) too low and the 3 recombinations 0.28 eV (22%) too high. In rev-vdW-DF2, 29 differences between them of over 0.2 eV (0.87 on average) were 58% off, and 86% had the right sign. So rev-vdW-DF2 missed our pass mark (0.2 eV and 25%, with differences under 50% off and 85% right in sign). RPBE met it. Trends between faces are barely tested. No measured case had a halogen, a precursor or a large ligand, or was on Mo or a silicide.", "In all 26 whole reactions that were checked against tabulated enthalpies (of metal halides, carbonyls and RuO₄), all four methods put the way from the gaseous precursor to the film too far uphill, by a mean 1.6 to 1.9 eV a molecule (47% to 57% of the mean size). Their spread doesn't show this error, and how it's shared among the steps is unknown.", "That check is of clean faces. Among spectators only two values were checked, water's binding among O on Ru and CO's barrier to burning among O on Rh (with 0.44 of a layer, against the measured 0.5), and the mean absolute error was 0.18 eV (20% of the mean size) in rev-vdW-DF2, 0.33 (37%) in r²SCAN+rVV10, 0.18 (21%) in optB88-vdW and 0.27 (30%) in RPBE. These are too few for a pass.", "A lower arrangement may exist. A fragment that is no step's reactant has seldom had such a start.", "Of 161 random states and tops on covered faces, a search twice as long from another seed found one lower by over 0.1 eV for 29 (18%), by 1.12 eV at most, and only a higher one for 25. It found one for 1 of the 2 that had none.", "In 14 random cases with no spin in the narrower cells, VASP's r²SCAN+rVV10 gave the saddles' heights over their two ends within 0.008 eV of this program's on average (1.0% of their mean size), and 0.04 eV at worst."], "outcome": "The top is a saddle that was converged on DFT's forces, with a negative curvature along its mode. DFT relaxations from its two sides gave the structures before and after it. Those could stop at 0.05 eV/Å, so either may be a shelf and no true minimum.", "top_above_the_reactants_eV": {"covered": {"rev-vdW-DF2": 0.7, "r²SCAN+rVV10": 0.69, "optB88-vdW": 0.58, "RPBE": 0.45, "range": "0.25 eV, 41% of their mean size (0.12 eV without RPBE)"}, "clean": {"rev-vdW-DF2": 0.08, "r²SCAN+rVV10": 0.11, "optB88-vdW": 0.03, "RPBE": -0.08}}, "top_above_the_free_molecule_eV": {"covered": {"rev-vdW-DF2": -1.87, "r²SCAN+rVV10": -2.17, "optB88-vdW": -1.82, "RPBE": 1.46, "range": "3.63 eV, 198% of their mean size (0.35 eV without RPBE)", "signs": "differ, but only by RPBE's"}, "clean": {"rev-vdW-DF2": -4.61, "r²SCAN+rVV10": -5.15, "optB88-vdW": -4.38, "RPBE": -2.14}}, "rise_of_the_top_from_the_clean_face_eV": {"rev-vdW-DF2": 2.74, "r²SCAN+rVV10": 2.98, "optB88-vdW": 2.55, "RPBE": 3.6, "range": "1.05 eV, 35% of their mean size (0.43 eV without RPBE)", "signs": "agree"}, "rates": {"about": "By transition-state theory, at kT/h over the highest in free energy of the top and the two sides, with no tunnelling, diffusion or count of equivalent paths. Where two fragments meet, a constant is per site, and is to be multiplied by both coverages. The adsorbate's atoms vibrate harmonically on a rigid slab, with imaginary modes and those under 50 cm⁻¹ raised to that, which understates the entropy of what is loosely bound. They leave out the layer's own vibrations and the entropy of its arrangements. The products apart have no energy here, so no rise to them is counted.", "°C": [200, 300, 400], "forward": {"rev-vdW-DF2_zero_point_change_to_the_top_eV": 0.02, "rev-vdW-DF2_prefactor_over_the_top_at_300_°C_per_s": "1.5e+13", "log10_rate_constant_per_s": {"rev-vdW-DF2": [5.5, 6.9, 7.9], "r²SCAN+rVV10": [5.6, 6.9, 7.9], "optB88-vdW": [6.8, 7.9, 8.7], "RPBE": [8.1, 9.0, 9.7], "range": [2.6, 2.1, 1.8], "range_without_RPBE": [1.3, 1.0, 0.8]}}, "from_the_gas": {"about": "Of an ideal gas that is trapped at every collision, and then either leaves or takes this step, on 15 sites a nm². It assumes a free way to where the path begins, which may be a ready hole in the layer, so the real chance may be orders of magnitude lower.", "collisions_per_site_and_s_at_10_Pa": [5000.0, 4500.0, 4200.0], "log10_chance_per_collision_if_the_way_in_is_free": {"rev-vdW-DF2": [0.0, 0.0, 0.0], "r²SCAN+rVV10": [0.0, 0.0, 0.0], "optB88-vdW": [0.0, 0.0, 0.0], "RPBE": [-23.0, -20.2, -18.2], "range": [23.0, 20.2, 18.2], "range_without_RPBE": [0.0, 0.0, 0.0]}}}, "in_rev-vdW-DF2": {"apart": {"Mo(CO)6*": "Mo to 3 Mo; C to 3 Mo (×3); O to 1 Mo; O to 2 Mo (×2)"}, "along_the_path": {"before": {"eV_against_the_top_on_the_structures_mesh": -0.47, "parting_Mo1–C6_Å": 2.57, "bonded": "Mo to 3 Mo; C to 3 Mo (×2); O to 1 Mo; C to 4 Mo; O to 2 Mo"}, "top": {"eV_against_the_top_on_the_structures_mesh": 0.0, "parting_Mo1–C6_Å": 3.19, "bonded": "Mo to 3 Mo; C to 3 Mo (×2); O to 1 Mo; C to 1 Mo; O to 2 Mo"}, "after": {"eV_against_the_top_on_the_structures_mesh": -0.02, "parting_Mo1–C6_Å": 3.5, "bonded": "Mo to 3 Mo; C to 3 Mo (×2); O to 1 Mo; C to 1 Mo; O to 2 Mo"}}, "at_the_top": {"bonds_to_the_slab_Å": {"Mo1–Mo(s)": [2.87, 3.13, 3.14], "C4–Mo(s)": [2.18, 2.25, 2.63], "O5–Mo(s)": [2.14], "C6–Mo(s)": [2.02], "C12–Mo(s)": [2.04, 2.35, 2.46], "O13–Mo(s)": [2.21, 2.22]}, "own_bonds_Å": {"Mo1–C2": 2.06, "C2–O3": 1.14, "Mo1–C4": 2.14, "C4–O5": 1.26, "C6–O7": 1.17, "Mo1–C8": 2.07, "C8–O9": 1.14, "Mo1–C10": 1.96, "C10–O11": 1.15, "Mo1–C12": 2.18, "C12–O13": 1.31}, "bader_charge_e": -1.76, "bader_charges_e": {"Mo1": 1.24, "C2": 0.95, "O3": -1.05, "C4": 0.14, "O5": -1.07, "C6": 0.63, "O7": -1.09, "C8": 0.94, "O9": -1.06, "C10": 0.83, "O11": -1.07, "C12": -0.07, "O13": -1.09}, "work_function_eV": {"the_layer_alone": 6.41, "with_it": 6.25}, "wavenumbers_cm-1": "64i 48 58 80 93 95 102 106 109 122 136 196 230 299 317 323 330 351 360 366 376 383 390 392 408 422 427 464 482 504 523 548 550 1223 1367 1827 1970 2027 2052", "to_the_nearest_spectators_Å": ["O5–C(l) 2.81", "O11–O(l) 2.82", "O13–C(l) 2.89"], "structure_Å": "Mo1 0.00 0.00 2.38; C2 1.40 -0.26 3.87; O3 2.15 -0.28 4.74; C4 -1.78 0.83 1.53; O5 -2.66 1.62 1.96; C6 -0.12 -3.12 1.73; O7 0.13 -3.00 2.87; C8 -1.32 -0.27 3.95; O9 -1.95 -0.31 4.90; C10 0.11 1.84 3.02; O11 0.16 2.89 3.51; C12 1.87 0.25 1.30; O13 3.09 0.63 1.60; Mo(s) -1.81 -0.63 -0.10; Mo(s) 0.93 -0.67 -0.26; Mo(s) -0.05 1.89 -0.14; Mo(s) -2.81 1.95 -0.14; Mo(s) -0.88 -3.19 -0.14; Mo(s) 3.68 -0.65 -0.12; Mo(s) 2.70 1.88 -0.18; C(l) -2.64 4.41 1.64; O(l) 0.35 5.57 2.67; C(l) 5.59 2.04 1.81"}}, "notes": ["Where a top lies below the reactants or the products, the barrier is only the rise to the higher of those.", "In RPBE the reactant lies above the free molecule at this structure, so barriers and rates from that state mean little there."], "doubts": ["The barrier to getting through the layer from the gas has no estimate here, and may be what limits this step."], "run_times": ["a search for a fragment's layers with the learned potential PET-MAD (166 atoms): 9,360 s on 16 vCPUs (AMD EPYC).", "anneals by molecular dynamics, and relaxations with a learned potential, and not DFT (132 atoms): 78 s on one shared H100.", "relaxations with a learned potential, and not DFT (132 atoms): 2 s on one shared H100.", "rev-vdW-DF2 relaxation of a slab in our DFT code, 4 runs (132 atoms): 332 to 587 s each on 16 vCPUs (AMD EPYC, Intel Xeon).", "rev-vdW-DF2 single point on a slab in our DFT code, with a search for lower electronic states, 3 runs (132 atoms): 94 to 720 s each on 16 vCPUs (AMD EPYC).", "a search for a fragment's poses with the learned potential PET-MAD (113 atoms): 598 s on 16 vCPUs (AMD EPYC).", "a search for a step's saddles with the learned potential PET-MAD, 2 runs (113 to 145 atoms): 1,809 to 4,565 s each on 16 vCPUs (AMD EPYC).", "a search for a fragment's poses among spectators with the learned potential PET-MAD (145 atoms): 1,848 s on 16 vCPUs (AMD EPYC).", "rev-vdW-DF2 search for a saddle and its ends in our DFT code, with the learned potential PET-MAD choosing the steps (145 atoms): 9,364 s on 16 vCPUs (Intel Xeon).", "r²SCAN+rVV10 single point on a slab in our DFT code, with a search for lower electronic states, 2 runs (132 to 145 atoms): 402 to 1,072 s each on 16 vCPUs (AMD EPYC, Intel Xeon).", "optB88-vdW single point on a slab in our DFT code, with a search for lower electronic states, 2 runs (132 to 145 atoms): 175 to 193 s each on 16 vCPUs (Intel Xeon).", "RPBE single point on a slab in our DFT code, with a search for lower electronic states, 2 runs (132 to 145 atoms): 105 to 113 s each on 16 vCPUs (AMD EPYC).", "a run of our DFT code that needed more memory (145 atoms): 462 s on 16 vCPUs (AMD EPYC).", "rev-vdW-DF2 single point on a slab in our DFT code, with a search for lower electronic states (145 atoms): 739 s on 32 vCPUs (Intel Xeon).", "rev-vdW-DF2 force constants of an adsorbate by finite differences in our DFT code, 3 runs (145 atoms): 812 to 1,345 s each on 16 vCPUs (AMD EPYC)."]}